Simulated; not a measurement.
{"formula": "YO(OH)", "space_group": "P2_1/m", "property": "band gap", "method": {"name": "HSE06, without phonons or spin–orbit coupling, but for the values that name the coupling", "program": "dft"}, "notes": ["Coordinates of k are in the reciprocal axes of the conventional cell."], "caution": "The crystal's structure or ground state is in some doubt; see the notes after the results.", "structure": {"cell": {"a": 4.302, "b": 3.639, "c": 5.965, "beta": 108.96}, "sites": [["Y", "2e", 0.1681, 0.25, 0.3111], ["O", "2e", 0.734, 0.25, 0.4493], ["O", "2e", 0.7497, 0.25, 0.9381], ["H", "2e", 0.5198, 0.25, 0.9219]], "relaxed_in": "r²SCAN", "starting_structure": "a calculated one from the Materials Project"}, "values": {"band_gap_eV": 5.78, "gap_type": "indirect", "valence_top_at": "zone-boundary point k = (0, 0, 0.5)", "conduction_bottom_at": "Γ", "least_direct_gap_eV": 5.84, "least_direct_gap_at": "Γ", "band_gap_with_spin_orbit_eV": 5.78}, "ground_state": {"method": "r²SCAN", "program": "dft", "energy_above_hull_meV_per_atom": 0, "band_gap_eV": 4.78, "magnetic_order": "none"}, "notes_on_the_results": {"notes": ["Spin–orbit coupling doesn't change the gap in r²SCAN on this structure, and so is taken not to change HSE06's.", "The remaining notes are on the crystal's structure and ground state.", "Learned potentials relaxed some other structures of this formula and put them higher, and DFT didn't calculate them, so one may still be lower."], "on_the_method": {"known_error": "In our tests on crystals other than halides to which it gave 4 to 6 eV, HSE06 missed 14 measured band gaps by 0.4 eV on average, nearly always too narrow, and 28 edges of absorption by as much, either way."}}, "run_times": {"this_property": ["HSE06 single point with band energies (8 atoms, 75 k-points, bands at 4 k-points): 12 s on 16 vCPUs (AMD EPYC).", "r²SCAN+SOC single point with band energies (8 atoms, 96 k-points, with a search for the band edges over many further k-points): 7 s on 16 vCPUs (AMD EPYC).", "Together these used 5.1 vCPU-minutes.", "Of these, the runs added for a study of the band edges with spin–orbit coupling (methods run: r²SCAN+SOC) used 1.9 vCPU-minutes.", "A calculation may also rest on runs that weren't added for it."]}}